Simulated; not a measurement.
{"title": "Co-reactant's ligand exchange, on α-cristobalite SiO₂(101) with 4.9 single silanols per nm²: first Zr(NMe₂)₄ binds at O–H and loses NMe₂ as HNMe₂; then H₂O replaces the grafted group's NMe₂ with OH, releasing HNMe₂ (twice); and in this step H₂O replaces the grafted group's NMe₂ with OH, releasing HNMe₂", "sort": "co-reactant's ligand exchange", "process": "Steps of this sort occur in a co-reactant's half-cycle of atomic layer deposition. These molecules and this surface are one of many combinations that were calculated for comparison, and need not be a working process.", "equation": "O–Zr(NMe₂)(OH)₂* + H₂O → O–Zr(OH)₃* + HNMe₂", "notation": "A star marks what is bound to the surface. The atoms before a grafted atom count the surface's hydrogens that its ligands have taken, and it may be bonded to more. NMe₂ is dimethylamido.", "surface": "α-cristobalite SiO₂(101) with 4.9 single silanols per nm², carrying the product of O–H* + Zr(NMe₂)₄ → O–Zr(NMe₂)₃* + HNMe₂, and then of O–Zr(NMe₂)₃* + H₂O → O–Zr(NMe₂)₂(OH)* + HNMe₂, and then of O–Zr(NMe₂)₂(OH)* + H₂O → O–Zr(NMe₂)(OH)₂* + HNMe₂. Its Zr atom is bonded to one O and one OH of the face's own", "molecules": ["Zr(NMe₂)₄, tetrakis(dimethylamido)zirconium (TDMAZ)", "H₂O, water", "HNMe₂, dimethylamine"], "series": [{"series": "on α-cristobalite SiO₂(101) with 4.9 single silanols per nm²: first M(NMe₂)₄ binds at O–H and loses NMe₂ as HNMe₂; then H₂O replaces the grafted group's NMe₂ with OH, releasing HNMe₂ (twice); and in this step H₂O replaces the grafted group's NMe₂ with OH, releasing HNMe₂", "what_changes": "the central atom M", "here": "Zr"}, {"series": "on α-cristobalite SiO₂(101) with 4.9 single silanols per nm²: first ZrL₄ binds at O–H and loses L as HL; then H₂O replaces the grafted group's L with OH, releasing HL (twice); and in this step H₂O replaces the grafted group's L with OH, releasing HL", "what_changes": "the ligand L", "here": "NMe₂"}, {"series": "on α-cristobalite SiO₂(101) with 4.9 single silanols per nm²: H₂O replaces one NMe₂ of grafted Zr(NMe₂)₄ after another", "what_changes": "the number of ligands already replaced", "here": 2}], "method": {"slab": "The slab was cut from the bulk crystal, with two sheets of tetrahedra. Its lowest layers are held at the bulk's places, and their cut bonds are capped with H. Its top was annealed with the learned potential PET-MAD-S 1.6, and r²SCAN+rVV10 then chose among several forms. The cell has r²SCAN+rVV10's own lattice constants. For this record DFT relaxed all but the 40 held atoms of the slab's 125 (ZrSi₃₂C₂H₂₃NO₆₆), in a periodic cell of 12.86 by 12.86 Å at 99° (1.63 nm²) that is 27.5 Å high. Any DFT that went into making the slab beforehand, as for its lattice constants, was done in our DFT code, another plane-wave PAW code.", "dft": "Plane-wave PAW DFT in VASP 6.6.1, with a cutoff of 500 eV, the Γ point alone, Gaussian smearing of 0.01 eV and a dipole correction. Each gas is one molecule in a box, at the same cutoff. The PAW datasets are VASP's C_GW_new, H_GW, N_GW_new, O_GW_new, Si and Zr_sv_GW, whose projectors are applied in real space on slabs. Structures were converged on r²SCAN+rVV10's own forces, to 0.03 eV/Å unless a doubt says otherwise, by our optimiser, in which a learned potential only chooses the next point. Each energy is then a single point from a fresh start, with its total moment held at a whole number. Where a closed shell on a slab had orbitals that polarise easily, or a narrow gap, a start with opposed moments was tried too, and a triplet if that won, if the gap was narrow or, in r²SCAN+rVV10, if one atom had filled and empty levels close together. A molecule with a small gap was tried at other total moments. Other methods began from r²SCAN+rVV10's moments, and on a slab kept an open shell's total. The lowest state is given, and that search can miss a lower one. The values in HSE06-D3(BJ), rev-vdW-DF2 and RPBE are such single points on r²SCAN+rVV10's structures, and not those methods' own minima or saddles. RPBE has no dispersion term, so can put a state that dispersion binds, as it does a large adsorbed molecule, far too high. Short launches in RPBE start each run, seed its spins, and print the charges of r²SCAN+rVV10's orbitals, which they then hold still. Their energies and forces, of which VASP can warn, aren't used.", "search": "Paths were searched with the potential PET-MAD (PET-MAD-S 1.6, learned from r²SCAN without spin), with D3(BJ) added. From 3 choices of reacting atoms it relaxed 209 poses with the bonds half made, tried to climb from 32 of them to saddles, and drove the bonds from 20 other starts, and found 32 paths, repeats included. The choices were of these sorts: at the grafted Zr, with the molecule's hydrogen going straight to the NMe₂; at the grafted Zr, with the molecule's proton passed on by an OH bonded to one Si; at the grafted Zr, with the molecule's proton passed on by an OH bonded to one Si and one Zr. A second learned potential made 156 further searches for saddles and relaxed 200 poses of the adsorbed gas. 4 of the lowest paths were then tried in DFT. The record gives one that runs downhill from the gas if there is one, and otherwise the lowest, preferring those without side reactions. Each saddle has a negative curvature in DFT, and was followed down on both sides. A lower path, or another reaction altogether, may exist. Any barrier between the gas and the path's start wasn't searched for in DFT.", "zero_point_terms": "They are harmonic, from the vibrations of 20 atoms at and around the reacting bonds, with all the others held. Each is for r²SCAN+rVV10's own states, and needn't suit a method whose value is between others. DFT's are from central differences of 0.03 Å, which soften the turning of an X–H, so that a free H₂'s or HF's reads up to about 200i cm⁻¹. "}, "known_errors": ["This sort of step missed our check against measurements. Against 4 measured apparent activation energies, of silanes with silica's OH and of water with Al–CH₃, with zero-point terms added, r²SCAN+rVV10 was off by 0.27 eV on average (31% of their mean size), and too low in 2. On the same structures the error was 0.26 eV (30%) in HSE06-D3(BJ), 0.28 eV (33%) in rev-vdW-DF2, 0.48 eV (56%) in RPBE. Of 5 differences over 0.3 eV between those cases, r²SCAN+rVV10 had the right sign in 3, and was off by 0.45 eV (55%) on average. One reference was measured in supercritical CO₂, and one is our slope through two measured rates. No barrier of a metal precursor, or on a nitride, was checked. As a rough test of energies, one molecule's ligand exchanges in r²SCAN+rVV10 released this share of a whole cycle's measured heat, which includes the film's condensation: 72% for Al₂O₃. These checks, and any counts of repeated searches, are from calculations in our DFT code, another code. On our DFT code's structures for 81 cases, VASP's barriers and energies differed from that code's by a mean 0.016 eV in r²SCAN+rVV10 (1.4% of their mean size), by 0.009 eV or less in HSE06-D3(BJ) and RPBE (under 1%), and by 0.031 eV in rev-vdW-DF2 (3%). In the 38 quickest of 64 cases that were repeated whole, r²SCAN+rVV10's values differed by a median 0.013 eV (1%). But three of those searches ended with another path or site, and had values up to fourfold, or 1.5 eV, apart.", "In 97 random steps of this kind, searched with one potential, a second search with twice the tries found a path more than 0.1 eV lower, or one with no barrier, in 16, where barriers averaged 0.9 eV. Three slower ones hadn't ended, and neither search can find a mechanism that wasn't among its routes.", "In our DFT code, a finer k-mesh moved barriers and reaction energies by under 0.01 eV on average (under 1%), and by 0.17 eV at most.", "Energies are electronic ones, extrapolated to no smearing, with no zero-point, thermal or entropy terms and no spin–orbit coupling. They hold for this slab and coverage, and the slab's size wasn't varied for this case."], "reacting_bonds": {"site_and_mechanism": "at the grafted Zr, with the molecule's hydrogen going straight to the NMe₂", "bonds_to_form": ["H127–N113", "Zr111–O126"], "bonds_to_break": ["O126–H127"], "bonds_free_to_break_or_stay": ["Zr111–N113"]}, "outcome": "One saddle was found on the path. The path's largest rise is from the path's end to the products apart.", "values": [{"quantity": "barrier", "definition": "The energy of the saddle less that of the adsorbed complex. The path itself starts 0.29 eV above the latter, and no barrier between those two was calculated.", "eV": {"r²SCAN+rVV10": 0.36, "HSE06-D3(BJ)": 0.41, "rev-vdW-DF2": 0.36, "RPBE": 0.43}, "agreement": "The slab's 3 methods with dispersion span 0.05 eV, or 14% of r²SCAN+rVV10's value.", "zero_point_term_to_add_eV": {"r²SCAN+rVV10": -0.1}}, {"quantity": "saddle's energy from the gas", "definition": "The energy of the saddle less that of the reactants apart. It's negative where the saddle lies below the gas's level.", "eV": {"r²SCAN+rVV10": -0.52, "HSE06-D3(BJ)": -0.4, "rev-vdW-DF2": -0.46, "RPBE": 0.05}, "agreement": "The slab's 3 methods with dispersion agree on the sign, and span 0.12 eV, or 23% of r²SCAN+rVV10's value. RPBE, without dispersion, has the opposite sign to r²SCAN+rVV10.", "zero_point_term_to_add_eV": {"r²SCAN+rVV10": 0.01}}, {"quantity": "reverse barrier", "definition": "The energy of the saddle less that of the path's end.", "eV": {"r²SCAN+rVV10": 1.08, "HSE06-D3(BJ)": 1.06, "rev-vdW-DF2": 1.03, "RPBE": 0.88}, "agreement": "The slab's 3 methods with dispersion span 0.05 eV, or 5% of r²SCAN+rVV10's value.", "zero_point_term_to_add_eV": {"r²SCAN+rVV10": -0.13}}, {"quantity": "largest rise", "definition": "Each method's own largest rise from one state to a later one, between the reactants and the products, among the states that it calculated. In r²SCAN+rVV10 it's from the path's end to the products apart.", "eV": {"r²SCAN+rVV10": 1.06, "HSE06-D3(BJ)": 0.97, "rev-vdW-DF2": 0.97, "RPBE": 0.43}, "agreement": "The slab's 3 methods with dispersion span 0.09 eV, or 8% of r²SCAN+rVV10's value.", "zero_point_term_to_add_eV": {"r²SCAN+rVV10": -0.09}}, {"quantity": "adsorption energy", "definition": "The energy of the adsorbed complex less that of the reactants apart. It's negative where the gas binds, before it reacts. Only places near the reacting sites were searched.", "eV": {"r²SCAN+rVV10": -0.89, "HSE06-D3(BJ)": -0.81, "rev-vdW-DF2": -0.81, "RPBE": -0.39}, "agreement": "The slab's 3 methods with dispersion agree on the sign, and span 0.08 eV, or 9% of r²SCAN+rVV10's value. RPBE, without dispersion, has the same sign as r²SCAN+rVV10.", "zero_point_term_to_add_eV": {"r²SCAN+rVV10": 0.11}}, {"quantity": "reaction energy", "definition": "The energy of the products apart less that of the reactants apart. It's negative where the step releases energy. The surface after was relaxed from this path's end, and may not be in its lowest form.", "eV": {"r²SCAN+rVV10": -0.54, "HSE06-D3(BJ)": -0.49, "rev-vdW-DF2": -0.51, "RPBE": -0.65}, "agreement": "The slab's 3 methods with dispersion agree on the sign, and span 0.05 eV, or 9% of r²SCAN+rVV10's value. RPBE, without dispersion, has the same sign as r²SCAN+rVV10.", "zero_point_term_to_add_eV": {"r²SCAN+rVV10": 0.06}}, {"quantity": "reaction energy before anything leaves", "definition": "The energy of the path's end less that of the reactants apart.", "eV": {"r²SCAN+rVV10": -1.6, "HSE06-D3(BJ)": -1.46, "rev-vdW-DF2": -1.48, "RPBE": -0.83}, "agreement": "The slab's 3 methods with dispersion agree on the sign, and span 0.14 eV, or 9% of r²SCAN+rVV10's value. RPBE, without dispersion, has the same sign as r²SCAN+rVV10.", "zero_point_term_to_add_eV": {"r²SCAN+rVV10": 0.15}}, {"quantity": "desorption energy of what leaves", "definition": "The energy of the products apart less that of the path's end. It includes the surface's relaxation afterwards, and no barrier to it was searched for.", "eV": {"r²SCAN+rVV10": 1.06, "HSE06-D3(BJ)": 0.97, "rev-vdW-DF2": 0.97, "RPBE": 0.18}, "agreement": "The slab's 3 methods with dispersion agree on the sign, and span 0.09 eV, or 8% of r²SCAN+rVV10's value. RPBE, without dispersion, has the same sign as r²SCAN+rVV10.", "zero_point_term_to_add_eV": {"r²SCAN+rVV10": -0.09}}], "rate_constants": {"about": "log₁₀ of rates in s⁻¹ over one saddle at one site, by harmonic transition-state theory. Each takes its method's energies, and r²SCAN+rVV10's quantum vibrations of the atoms that the zero-point terms cover, with those under 50 cm⁻¹ raised to that. The spread is that of the methods with dispersion. It isn't the whole error, since tunnelling, other paths, anharmonic motion and the other atoms' entropy are left out. None is given where a barrier is too low for the theory, or from a molecule that the method binds by under 3kT. They haven't been checked against measurements, and aren't rates of growth or etching.", "tables": [{"of": "From the adsorbed complex over the saddle. The molecule can desorb instead, so this doesn't rank gases by how readily they react. Another stretch of the step rises by more than this barrier, so the whole step can be slower.", "rates": [{"celsius": 100, "log10_per_second": {"r²SCAN+rVV10": 9.6, "HSE06-D3(BJ)": 8.9, "rev-vdW-DF2": 9.7, "RPBE": 8.6}, "spread_in_decades": 0.8}, {"celsius": 200, "log10_per_second": {"r²SCAN+rVV10": 10.4, "HSE06-D3(BJ)": 9.9, "rev-vdW-DF2": 10.5, "RPBE": 9.7}, "spread_in_decades": 0.6}, {"celsius": 300, "log10_per_second": {"r²SCAN+rVV10": 11.0, "HSE06-D3(BJ)": 10.6, "rev-vdW-DF2": 11.0, "RPBE": 10.4}, "spread_in_decades": 0.4}, {"celsius": 400, "log10_per_second": {"r²SCAN+rVV10": 11.4, "HSE06-D3(BJ)": 11.0, "rev-vdW-DF2": 11.4, "RPBE": 10.9}, "spread_in_decades": 0.4}]}, {"of": "Backwards from the path's end over the saddle. The molecule can desorb instead, so this doesn't rank gases by how readily they react.", "rates": [{"celsius": 100, "log10_per_second": {"r²SCAN+rVV10": 0.1, "HSE06-D3(BJ)": 0.4, "rev-vdW-DF2": 0.8, "RPBE": null}, "spread_in_decades": 0.7}, {"celsius": 200, "log10_per_second": {"r²SCAN+rVV10": 2.8, "HSE06-D3(BJ)": 3.0, "rev-vdW-DF2": 3.4, "RPBE": null}, "spread_in_decades": 0.6}, {"celsius": 300, "log10_per_second": {"r²SCAN+rVV10": 4.6, "HSE06-D3(BJ)": 4.8, "rev-vdW-DF2": 5.1, "RPBE": null}, "spread_in_decades": 0.5}, {"celsius": 400, "log10_per_second": {"r²SCAN+rVV10": 5.9, "HSE06-D3(BJ)": 6.0, "rev-vdW-DF2": 6.3, "RPBE": null}, "spread_in_decades": 0.4}]}]}, "notes": ["A separate search over sites and conformers found no product of this equation alone that lies more than 0.05 eV below this path's.", "HSE06-D3(BJ)'s exact exchange is on VASP's coarser grid (PRECFOCK = Fast). "], "states": {"about": "All of these are r²SCAN+rVV10's, unless a key names another method. An atom's number is its place in the cell, and a bonded neighbour is any atom within about 1.3 times the sum of the covalent radii, which at a saddle can be a mere contact. Energies count from the surface before the step, with any arriving gas far away. An imaginary wavenumber is from DFT's curvature along a direction that the optimiser's model gave, so its size is roughly a lower limit. Stiff vibrations are the harmonic ones above 1300 cm⁻¹, of the atoms around the reacting bonds alone. A slab's gap and edges are those of the whole thin slab at its k-points, surface states and underside included, so they aren't the material's own. Where a molecule has no bound empty level, its LUMO is a state of its box. The dipole is the whole cell's, and is positive where its positive end is on top. Bader's charges are from VASP's smooth valence density, in basins that critic2 found, and in tests lay up to 0.23 e from those of our DFT code (about 6% of Si's, and 10% of H's). ", "in_order": [{"state": "the surface before the step", "is": "a minimum", "lengths_Å": {"Zr111–N113": 2.02}, "bonded_neighbours_Å": {"Zr111": "O98 1.97, O124 2.00, O121 2.05, O103 2.44, N113 2.02", "N113": "C112 1.45, C114 1.45, Zr111 2.02"}, "bader_charges_e": {"Zr111": 2.57, "N113": -1.3}, "gap_eV": {"r²SCAN+rVV10": 4.11, "HSE06-D3(BJ)": 5.05}, "band_edges_from_the_vacuum_eV": {"r²SCAN+rVV10": {"highest_filled": -5.46, "lowest_empty": -1.36}, "HSE06-D3(BJ)": {"highest_filled": -6.11, "lowest_empty": -1.06}}, "dipole_e_Å": 0.45}, {"state": "the arriving gas", "is": "a molecule of H₂O", "lengths_Å": {"O126–H127": 0.96}, "stiff_vibrations_per_cm": [1629, 3778, 3882], "bonded_neighbours_Å": {"O126": "H127 0.96, H128 0.96", "H127": "O126 0.96"}, "bader_charges_e": {"O126": -1.25, "H127": 0.62}, "homo_lumo_gap_eV": {"r²SCAN+rVV10": 7.19, "HSE06-D3(BJ)": 7.95}}, {"state": "the adsorbed complex", "is": "a minimum off the path, the lowest that was found with the gas whole, which may lie at another site", "energy_eV": -0.89, "lengths_Å": {"O126–H127": 0.97, "O126–H107": 1.52, "H128–O121": 1.97}, "bonded_neighbours_Å": {"H107": "O103 1.03", "O121": "H123 0.96, Zr111 2.08", "O126": "H128 0.97, H127 0.97", "H127": "O126 0.97", "H128": "O126 0.97"}, "bader_charges_e": {"H107": 0.69, "O121": -1.32, "O126": -1.31, "H127": 0.65, "H128": 0.68, "sum over the atoms from the gas": 0.03}, "gap_eV": {"r²SCAN+rVV10": 4.04, "HSE06-D3(BJ)": 4.97}, "dipole_e_Å": 0.34}, {"state": "the path's start", "is": "a minimum", "energy_eV": -0.6, "lengths_Å": {"H127–N113": 2.41, "Zr111–O126": 2.46, "O126–H127": 0.97, "Zr111–N113": 2.05}}, {"state": "the saddle", "is": "a saddle", "energy_eV": -0.52, "lengths_Å": {"H127–N113": 1.51, "Zr111–O126": 2.36, "O126–H127": 1.09, "Zr111–N113": 2.16}, "angles_deg": {"O126–H127–N113": 144, "Zr111–N113–H127": 76, "H127–O126–Zr111": 74, "N113–Zr111–O126": 66}, "imaginary_wavenumber_per_cm": 308, "bonded_neighbours_Å": {"Zr111": "O98 1.96, O124 2.00, O121 2.03, O126 2.36, O103 2.46, N113 2.16, H127 2.30", "N113": "C112 1.46, C114 1.46, Zr111 2.16", "O126": "H128 0.96, H127 1.09, Zr111 2.36", "H127": "O126 1.09, Zr111 2.30"}, "bader_charges_e": {"Zr111": 2.65, "N113": -1.29, "O126": -1.33, "H127": 0.62}, "gap_eV": {"r²SCAN+rVV10": 3.88, "HSE06-D3(BJ)": 4.95}, "dipole_e_Å": 0.55}, {"state": "the path's end", "is": "a minimum", "energy_eV": -1.6, "lengths_Å": {"H127–N113": 1.02, "Zr111–O126": 2.01, "O126–H127": 2.4, "Zr111–N113": 2.36}, "bonded_neighbours_Å": {"Zr111": "O126 2.01, O98 2.02, O124 2.03, O121 2.06, O103 2.38, N113 2.36", "N113": "H127 1.02, C112 1.48, C114 1.48, Zr111 2.36", "O126": "H128 0.96, Zr111 2.01", "H127": "N113 1.02"}, "bader_charges_e": {"Zr111": 2.68, "N113": -1.2, "O126": -1.32, "H127": 0.45}, "gap_eV": {"r²SCAN+rVV10": 5.78, "HSE06-D3(BJ)": 6.92}, "dipole_e_Å": 0.73}, {"state": "the surface after the step", "is": "a minimum", "lengths_Å": {"Zr111–O126": 1.92}, "stiff_vibrations_per_cm": [3704, 3798, 3843, 3907], "bonded_neighbours_Å": {"Zr111": "O126 1.92, O98 1.96, O124 2.00, O121 2.05, O103 2.40", "O126": "H128 0.96, Zr111 1.92"}, "bader_charges_e": {"Zr111": 2.67, "O126": -1.28}, "gap_eV": {"r²SCAN+rVV10": 6.39, "HSE06-D3(BJ)": 7.46}, "band_edges_from_the_vacuum_eV": {"r²SCAN+rVV10": {"highest_filled": -7.68, "lowest_empty": -1.28}, "HSE06-D3(BJ)": {"highest_filled": -8.61, "lowest_empty": -1.15}}, "dipole_e_Å": 0.37}, {"state": "the leaving gas", "is": "a molecule of C₂H₇N", "lengths_Å": {"H127–N113": 1.01}, "bonded_neighbours_Å": {"N113": "H127 1.01, C112 1.45, C114 1.45", "H127": "N113 1.01"}, "bader_charges_e": {"N113": -1.14, "H127": 0.39}, "homo_lumo_gap_eV": {"r²SCAN+rVV10": 5.13, "HSE06-D3(BJ)": 5.61}}]}, "structures": {"about": "Positions in Å of the reacting groups and the atoms that hold them, with the vacuum along +z. The slab is periodic in its plane, so two bonded atoms may be printed a cell apart. The minima and saddles are r²SCAN+rVV10's.", "the path's start": "O98 1.53 11.17 13.81; O103 4.79 11.64 14.21; Zr111 2.67 11.40 15.41; C112 0.66 12.23 17.72; N113 1.25 11.21 16.88; C114 0.47 9.98 16.88; H115 1.24 13.16 17.66; H116 0.60 11.91 18.77; H117 -0.37 12.46 17.40; H118 0.93 9.22 16.23; H119 0.40 9.55 17.89; H120 -0.55 10.15 16.52; O121 3.55 9.54 15.45; O124 2.87 13.42 15.47; O126 4.12 11.63 17.37; H127 3.37 11.48 17.98; H128 4.36 12.56 17.49", "the saddle": "O98 1.57 11.23 13.74; O103 4.74 11.63 14.21; Zr111 2.61 11.34 15.41; C112 -0.22 11.94 16.43; N113 0.79 10.89 16.49; C114 0.20 9.58 16.25; H115 0.22 12.92 16.63; H116 -1.01 11.77 17.17; H117 -0.71 11.98 15.44; H118 0.97 8.80 16.29; H119 -0.57 9.35 17.00; H120 -0.28 9.53 15.26; O121 3.60 9.57 15.51; O124 2.79 13.32 15.61; O126 2.91 11.18 17.74; H127 1.85 11.03 17.56; H128 3.04 11.96 18.28", "the path's end": "O98 1.55 11.24 13.79; O103 4.72 11.63 14.21; Zr111 2.71 11.28 15.44; C112 -0.36 11.27 16.30; N113 0.73 10.27 16.23; C114 0.29 9.04 15.54; H115 -0.04 12.12 16.89; H116 -1.27 10.84 16.74; H117 -0.59 11.60 15.28; H118 1.12 8.35 15.44; H119 -0.53 8.55 16.08; H120 -0.08 9.30 14.54; O121 3.71 9.48 15.44; O124 2.65 13.32 15.45; O126 3.01 11.32 17.43; H127 1.00 10.03 17.18; H128 2.90 12.01 18.09"}, "run_times": ["search for the lowest product with the learned potential PET-MAD and D3(BJ), 4 runs (128 to 149 atoms): 512 to 1,055 s each on 16 vCPUs (AMD EPYC).", "first guesses at the step's saddles with the learned potential PET-MAD and D3(BJ), 4 runs (128 to 149 atoms): 377 to 919 s each on 16 vCPUs (AMD EPYC, Intel Xeon).", "relaxations with a learned potential, and not DFT, 5 runs (118 to 139 atoms): 32 to 80 s each on one shared H100.", "checks of the proposed structures with the learned potential PET-MAD and D3(BJ), 5 runs (128 to 149 atoms): 76 to 261 s each on 8 vCPUs (AMD EPYC, Intel Xeon).", "r²SCAN+rVV10 relaxation in VASP, with the learned potential PET-MAD choosing the steps (112 atoms): 765 s on 16 vCPUs (AMD EPYC).", "r²SCAN+rVV10 single point in VASP, after a rough start in RPBE, 29 runs (112 to 139 atoms): 283 to 1,715 s each on 32 vCPUs (AMD EPYC, Intel Xeon).", "r²SCAN+rVV10 relaxation of a molecule in VASP, with the learned potential PET-MAD choosing the steps, 6 runs (3 to 37 atoms): 92 to 2,832 s each on 8 vCPUs (AMD EPYC, Intel Xeon).", "r²SCAN+rVV10 single point of a molecule in VASP, after a rough start in RPBE, 4 runs (3 to 37 atoms): 86 to 301 s each on 8 vCPUs (AMD EPYC, Intel Xeon).", "r²SCAN+rVV10 relaxation in VASP, with the learned potential PET-MAD choosing the steps, 25 runs (118 to 139 atoms): 278 to 2,315 s each on 32 vCPUs (AMD EPYC, Intel Xeon).", "search for the step's paths with the learned potential PET-MAD and D3(BJ) (128 atoms): 4,130 s on 16 vCPUs (Intel Xeon).", "searches for saddles and their ends with a learned potential, and not DFT, 3 runs (128 atoms): 33 to 316 s each on one shared H100.", "turning groups about their bonds, with no energies: 3 s on 4 vCPUs (AMD EPYC).", "r²SCAN+rVV10 search for saddles and their ends in VASP, with the learned potential PET-MAD choosing the steps (128 atoms): 7,561 s on 32 vCPUs (AMD EPYC).", "rev-vdW-DF2 single point of a molecule in VASP, after a rough start in RPBE, 2 runs (3 to 10 atoms): 31 to 113 s each on 8 vCPUs (AMD EPYC).", "RPBE single point of a molecule in VASP, after a rough start in RPBE, 2 runs (3 to 10 atoms): 17 to 34 s each on 8 vCPUs (AMD EPYC).", "HSE06-D3(BJ) single point of a molecule in VASP, after a rough start in RPBE, 2 runs (3 to 10 atoms): 25 to 50 s each on 8 vCPUs (AMD EPYC).", "rev-vdW-DF2 single point in VASP, after a rough start in RPBE, 5 runs (118 to 128 atoms): 598 to 738 s each on 16 vCPUs (AMD EPYC).", "RPBE single point in VASP, after a rough start in RPBE, 5 runs (118 to 128 atoms): 478 to 560 s each on 16 vCPUs (AMD EPYC, Intel Xeon).", "HSE06-D3(BJ) single point in VASP, after a rough start in RPBE, 5 runs (118 to 128 atoms): 551 to 2,392 s each on 32 vCPUs (AMD EPYC, Intel Xeon).", "r²SCAN+rVV10 force constants by finite differences in VASP, 5 runs (118 to 128 atoms): 4,905 to 12,281 s each on 32 vCPUs (AMD EPYC, Intel Xeon).", "r²SCAN+rVV10 force constants by finite differences in VASP, 2 runs (3 to 10 atoms): 363 to 4,602 s each on 8 vCPUs (AMD EPYC)."]}